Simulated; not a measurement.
{"formula": "MgZr6O12", "space_group": "R-3", "property": "electric field gradients and quadrupole couplings", "method": {"name": "r²SCAN", "program": "dft", "known_error": "In our tests on 74 crystals, none a known magnet or with a U, 83 quadrupole couplings lay typically 10% from the measured ones, but small ones can be far off, and in four salts with nearly degenerate d orbitals Fe's Mössbauer splittings were mostly 1.6 to 3 times too large."}, "notes": ["The gradients are for atoms at rest. Vzz is the tensor's principal value of largest size. A coupling is the size of eQVzz/h, for the isotope's tabulated quadrupole moment Q (Stone, IAEA, INDC(NDS)-0833, 2021). A site's number counts its element's sites in the structure's order.", "The gradients are those of the magnetic state, whose order, uneven filling of the orbitals or slight distortion can give a site a gradient or an asymmetry that the structure's symmetry forbids. Where it makes a site's atoms differ, the largest is given. An NQR line leaves out the hyperfine field of that order, which would split it.", "The remaining notes are on the crystal's structure and ground state.", "Without a U, r²SCAN can turn an insulating oxide or halide with moments into a metal.", "r²SCAN can give a metal moments that are too large, or that the real one lacks, and can choose the wrong order."], "caution": "Some of these results are doubtful; see the notes after them.", "values": {"sites": {"Mg": {"Vzz_1e21_V_per_m2": 1.48, "asymmetry": 0.0, "Vzz_axis": "along c", "isotope": "25Mg", "quadrupole_coupling_size_MHz": 7.12, "highest_NQR_line_MHz": 2.14}, "Zr": {"Vzz_1e21_V_per_m2": 5.46, "asymmetry": 0.76, "isotope": "91Zr", "quadrupole_coupling_size_MHz": 23.2, "highest_NQR_line_MHz": 6.39}, "O1": {"Vzz_1e21_V_per_m2": 2.1, "asymmetry": 0.91, "isotope": "17O", "quadrupole_coupling_size_MHz": 1.3, "highest_NQR_line_MHz": 0.349}, "O2": {"Vzz_1e21_V_per_m2": -2.15, "asymmetry": 0.62, "isotope": "17O", "quadrupole_coupling_size_MHz": 1.33, "highest_NQR_line_MHz": 0.374}}}, "structure": {"cell": {"a": 9.444, "c": 8.666}, "sites": [["Mg", "3a", 0, 0, 0], ["Zr", "18f", 0.0525, 0.2652, 0.6516], ["O", "18f", 0.0369, 0.2124, 0.3908], ["O", "18f", 0.0369, 0.2104, 0.8888]], "relaxed_in": "r²SCAN", "starting_structure": "a calculated one from the Alexandria database"}, "ground_state": {"method": "r²SCAN", "program": "dft", "energy_above_hull_meV_per_atom": 66, "magnetic_order": "ferromagnetic"}, "notes_on_the_results": {"notes": ["At Zr, O1 and O2, a coarser mesh of k-points may change the gradient by up to a quarter, or by 0.04 × 10²¹ V/m² where it is small.", "Where the asymmetry is near 1, Vzz's sign and axis say little.", "The remaining notes are on the crystal's structure and ground state.", "The ground state's Fermi level lies about 0.5 eV above a gap of about 4.0 eV, with 2 electrons between them for every 19 atoms."]}, "run_times": {"this_property": ["r²SCAN single point with electric field gradients, 2 runs (19 atoms, spin-polarised): 35 s (448 k-points) and 69 s (1,024 k-points) on 16 vCPUs (AMD EPYC)."]}}